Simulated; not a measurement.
{"formula": "Ti2TaZn6", "space_group": "P6/mmm", "property": "altermagnetism and spin splitting", "method": {"name": "r²SCAN", "program": "dft", "known_error": "Its classing of a given order agreed with a second analysis for all 137 antiferromagnets in our tests, so it is as sure as the calculated order and structure."}, "notes": ["The values leave out spin–orbit coupling."], "caution": "The crystal's structure or ground state is in some doubt; see the notes after the results.", "values": {"is_altermagnet": false, "largest_spin_moment_within_a_sphere_μB": 0.46}, "structure": {"cell": {"a": 7.299, "c": 2.919}, "sites": [["Ti", "2c", "1/3", "2/3", 0], ["Ta", "1a", 0, 0, 0], ["Zn", "6k", 0.3339, 0, 0.5]], "relaxed_in": "r²SCAN", "starting_structure": "a calculated one from the Alexandria database"}, "ground_state": {"method": "r²SCAN", "program": "dft", "energy_above_hull_meV_per_atom": 87, "magnetic_order": "antiferromagnetic", "kind_of_order_is_decided_in_this_method": false}, "notes_on_the_results": {"notes": ["In the calculated order, spins are parallel out to 2.92 Å, and opposed in 2/3 of the Ti–Ti pairs at 4.21 Å and in 2/3 at 5.13 Å. The real crystal's pattern can be another.", "It isn't an altermagnet, since a translation takes one spin's atoms to the other's, which makes the two spins' bands the same at every k-point. None of the orders that were searched is one.", "The remaining notes are on the crystal's structure and ground state.", "The magnetic order is undecided, since the lowest states are too close to rank with confidence. DFT often gives a metal weak moments that the real one lacks, so this one's may not be real."]}}